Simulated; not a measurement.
{"formula": "Y2Mg3Ag", "space_group": "Pmm2", "property": "orbital make-up of the electronic states", "method": {"name": "r²SCAN, with Löwdin's projections of the states", "program": "our DFT code", "known_error": "In our tests on 61 crystals, our DFT code and VASP agreed within 0.05 eV on a centre and 1 point on a share nine times in ten, but another choice of orbitals often changes a share by 10 to 60% of itself, and typically moves a centre by 0.1 eV, or by 0.3 for an early metal's d and 0.7 for a metal's p."}, "notes": ["Our DFT code projects the states on free atoms' orbitals, made orthogonal by Löwdin's method, and our own script averages over energy, so counts and shares are approximate.", "A shell's centre is the mean energy of the middle 80% of its filled states, over all its element's atoms, and its marks are the means around their 10% and 90% points. Its count includes its share of the bonds, so a formally empty shell has one too.", "Energies are from the Fermi level, and states are counted down to −12 eV, or −17 for Y 4d. A shell may have gaps between its marks, so its centre is a mean and needn't be a level. Weight in a distant band can pull a mark far out, and the centre too.", "Densities of states are of both spins, and are converged to about 5%, except beside narrow peaks and in dips. Those at the Fermi level are averaged over about 0.1 eV, so beside a steep edge they take in its tail.", "The rest of the states lies in shells that aren't named, such as most elements' outer s, or in no orbital, as between the atoms. Most metals' empty p shells aren't projected on, so their neighbours' counts and shares take in part of that weight.", "The d shell of Y is wide enough to take in part of the neighbours' states, so its weight in the filled states and at the Fermi level can be too high."], "caution": "The crystal's structure or ground state is in some doubt; see the notes after the results.", "structure": {"cell": {"a": 3.418, "b": 5.028, "c": 8.711}, "sites": [["Y", "1a", 0, 0, 0], ["Y", "1b", 0, 0.5, 0.464], ["Mg", "1c", 0.5, 0, 0.3159], ["Mg", "1c", 0.5, 0, 0.6526], ["Mg", "1d", 0.5, 0.5, 0.8214], ["Ag", "1d", 0.5, 0.5, 0.1492]], "relaxed_in": "r²SCAN", "starting_structure": "a calculated one from the Alexandria database"}, "values": {"filled_shells": {"Y 4d": {"electrons_per_atom": 2.5, "centre_eV": -1.3, "lower_mark_eV": -3.7, "upper_mark_eV": -0.2}, "Ag 4d": {"electrons_per_atom": 9.8, "centre_eV": -4.96, "lower_mark_eV": -5.2, "upper_mark_eV": -4.5}}, "states_at_the_fermi_level_per_eV_per_atom": 0.85, "mean_states_per_eV_per_atom_in_ranges_from_the_fermi_level": {"−1.5 to 0 eV": 0.63, "−0.3 to 0 eV": 0.75, "0 to 0.3 eV": 0.94, "0 to 1.5 eV": 0.65}, "shares_at_the_fermi_level_percent": {"Y 4d": 60, "Ag 4d": 1, "the rest": 39}, "states_at_the_fermi_level_per_eV_per_atom_of_its_element": {"Y 4d": 1.53, "Ag 4d": 0.058}}, "ground_state": {"method": "r²SCAN", "program": "our DFT code", "energy_above_hull_meV_per_atom": 87, "magnetic_order": "ferromagnetic", "kind_of_order_is_decided_in_this_method": false}, "notes_on_the_results": {"notes": ["Within 1.5 eV of the Fermi level the density of states, per eV and atom and averaged over about 0.1 eV, is highest (0.96) at +0.15 eV. It stays above half of that from −1.03 to +1.08 eV. Within 1.5 eV of the Fermi level it is lowest (0.41) at −1.15 eV.", "The remaining notes are on the crystal's structure and ground state.", "The magnetic order is undecided, since the lowest states are too close to rank with confidence. DFT often gives a metal weak moments that the real one lacks, so this one's may not be real."]}, "run_times": {"this_property": ["Our DFT code, r²SCAN single point with density of states (6 atoms, 280 k-points, 1,976-point k-mesh for the density of states, spin-polarised): 82 s on 16 vCPUs (Intel Xeon)."]}}